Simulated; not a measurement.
{"formula": "BaAu2ZnIn", "space_group": "I-4m2", "property": "relaxed structure and formation energy", "method": {"name": "r²SCAN", "program": "our DFT code", "known_error": "On alloys and other crystals with few anions or none in our tests, it missed measured formation enthalpies by 0.05 eV per atom and volumes by 1.5% on average. Its competing phases and elements may have used any of our builds. Put on one zero, their energies agreed within 0.13 meV per atom in nine of ten, but about one magnetic run in fifty ended in another state."}, "notes": ["A learned potential took the relaxation's first steps, and DFT finished it. No distortion of lower symmetry was looked for, except any that an order of spins or orbitals brings, so the crystal may be unstable against one.", "The values with spin–orbit coupling rest on a further run, with no atom moved. All the others leave it out. In our tests on six compounds, our DFT code and VASP differed by 0.01 eV per atom on average in the coupling's effect on the formation energy.", "The hull is built from a list of measured and predicted phases of these elements, in the same method. Most of those were relaxed by a learned potential and then loosely by DFT, which in a few left the potential's cell as it was.", "In our tests the cohesive energies of 22 transition metals missed by 0.4 eV per atom on average, and a compound carries its elements' errors in proportion.", "The states at the Fermi level are averaged over about 0.1 eV.", "The formation energy is relative to bcc Ba, fcc Au, hcp Zn and tetragonal In.", "Our list of phases has no other structure of this formula, so none was compared."], "values": {"formation_energy_eV_per_atom": -0.579, "energy_above_hull_meV_per_atom": 32, "cohesive_energy_eV_per_atom": 3.13, "band_gap_eV": 0.0, "states_at_fermi_level_per_eV_per_atom": 0.51, "unenhanced_sommerfeld_coefficient_mJ_per_K2_per_mol_of_atoms": 1.2, "density_g_per_cm3": 9.57, "volume_Å3_per_atom": 24.68, "magnetic_order": "none", "formation_energy_with_spin_orbit_eV_per_atom": -0.59, "band_gap_with_spin_orbit_eV": 0.0, "states_at_fermi_level_with_spin_orbit_per_eV_per_atom": 0.5, "dimensions_of_bonding": 3, "is_polar": false, "nearest_neighbours_Å": {"Au–In": 2.75, "Au–Zn": 2.75, "Ba–Au": 3.52}, "neighbours": {"Ba": "8 Au at 3.52 Å, 4 Zn at 3.76 Å and 4 In at 3.76 Å", "Au": "2 Zn at 2.75 Å, 2 In at 2.75 Å, 1 Au at 2.87 Å and 4 Ba at 3.52 Å", "Zn": "4 Au at 2.75 Å, 4 In at 3.21 Å and 4 Ba at 3.76 Å [distorted cuboctahedron]", "In": "4 Au at 2.75 Å, 4 Zn at 3.21 Å and 4 Ba at 3.76 Å [distorted cuboctahedron]"}, "lowest_mixture_of_other_formulas": [{"formula": "BaAuIn3", "space_group": "I4mm", "share_of_atoms": 0.333, "formation_energy_eV_per_atom": -0.616, "structure_is_by_analogy": true}, {"formula": "Ba2Au5Zn5", "space_group": "Amm2", "share_of_atoms": 0.267, "formation_energy_eV_per_atom": -0.537, "structure_is_by_analogy": true}, {"formula": "BaAu3Zn2", "space_group": "Cmcm", "share_of_atoms": 0.267, "formation_energy_eV_per_atom": -0.575, "structure_is_from": "OQMD"}, {"formula": "BaAu2", "space_group": "P6/mmm", "share_of_atoms": 0.133, "formation_energy_eV_per_atom": -0.816, "structure_is_from": "the Materials Project"}], "energy_above_that_mixture_meV_per_atom": 32}, "structure": {"cell": {"a": 4.54, "c": 11.975}, "sites": [["Ba", "2a", 0, 0, 0], ["Au", "4e", 0, 0, 0.3801], ["Zn", "2c", 0, 0.5, 0.25], ["In", "2d", 0, 0.5, 0.75]], "relaxed_in": "r²SCAN", "before_relaxation": {"source": "a calculated one from the Alexandria database", "space_group": "I-4m2", "cell": {"a": 4.56, "c": 12.257}, "sites": [["Ba", "2a", 0, 0, 0], ["Au", "4e", 0, 0, 0.3822], ["Zn", "2c", 0, 0.5, 0.25], ["In", "2d", 0, 0.5, 0.75]]}}, "notes_on_the_results": {"notes": ["No lower state came from starting with parallel spins."]}, "run_times": {"relaxation_and_ground_state": ["The learned potential PET-MAD, first guess at the structure, which DFT may not use (5 atoms): 14 s on 4 vCPUs (AMD EPYC).", "Our DFT code, r²SCAN single point, 5 runs (5 atoms): from 7 s (243 k-points, light settings) to 19 s (864 k-points) on 4 vCPUs (AMD EPYC), summing to 65 s.", "Our DFT code, r²SCAN relaxation (5 atoms, 288 k-points, 5 steps): 15 s on 4 vCPUs (AMD EPYC).", "Our DFT code, r²SCAN relaxation (5 atoms, 864 k-points, 5 steps): 15 s on 16 vCPUs (AMD EPYC).", "Our DFT code, r²SCAN single point with band energies (5 atoms, 400 k-points, bands at 153 k-points): 25 s on 4 vCPUs (AMD EPYC).", "Our DFT code, r²SCAN single point with density of states (5 atoms, 147 k-points, 1,176-point k-mesh for the density of states): 21 s on 4 vCPUs (AMD EPYC).", "Our DFT code, r²SCAN+SOC single point with density of states (5 atoms, 147 k-points, 1,176-point k-mesh for the density of states): 16 s on 16 vCPUs (AMD EPYC).", "Together these used 18 vCPU-minutes."]}}